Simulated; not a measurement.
{"formula": "MgCd3Te4", "space_group": "Amm2", "property": "spin–orbit splittings at the band edges", "method": {"name": "r²SCAN with spin–orbit coupling", "program": "dft", "known_error": "In our tests on 11 semiconductors with no atom heavier than tellurium, r²SCAN's split-off energies were typically 5% under the measured ones (in Carrier and Wei, arXiv:cond-mat/0403409), while its gaps are usually too narrow, and its spin splittings have had only one test against measurement (Sakano et al., arXiv:1205.3005)."}, "notes": ["The bands, and so the gap, were made self-consistent with spin–orbit coupling, with no atom moved.", "The remaining notes are on the crystal's structure and ground state.", "The gap in r²SCAN+rVV10 is typically 20 to 30% too narrow, by our tests.", "With spin–orbit coupling a gap in r²SCAN+rVV10 is usually too narrow, so it needn't be nearer the real one than the gap without."], "structure": {"cell": {"a": 4.599, "b": 9.188, "c": 12.984}, "sites": [["Mg", "2a", 0, 0, 0], ["Cd", "2a", 0, 0, 0.4982], ["Cd", "4e", 0.5, 0.2489, 0.2491], ["Te", "2b", 0.5, 0, 0.1213], ["Te", "2b", 0.5, 0, 0.6239], ["Te", "4d", 0, 0.247, 0.8753]], "relaxed_in": "r²SCAN+rVV10", "starting_structure": "a calculated one, made by putting other elements into a structure from the Materials Project or the Crystallography Open Database and relaxing it with the learned potential PET-OMat"}, "values": {"r²SCAN_gap_without_the_coupling_eV": 1.58, "r²SCAN_gap_with_the_coupling_eV": 1.33, "valence_top_at": "Γ", "conduction_bottom_at": "Γ", "valence_spin_splitting_meV": 0, "valence_spin_splitting_coefficient_α_eV_Å": 0.09, "conduction_spin_splitting_meV": 0, "conduction_spin_splitting_coefficient_α_eV_Å": 0.06}, "ground_state": {"method": "r²SCAN+rVV10", "program": "dft", "energy_above_hull_meV_per_atom": 2, "magnetic_order": "none"}, "notes_on_the_results": {"notes": ["Without the coupling, the valence edge at Γ has three levels within 22 meV. With it, the second pair of levels there lies 18 meV lower than the first, and the third 690 meV lower. The closest fit to one threefold level has a split-off energy of 681 meV. That doesn't count as a value, since without the coupling another level lies 634 meV lower, and the coupling here may be strong enough to mingle the two.", "Without the coupling, the conduction edge isn't a threefold level that lies clear of the other bands, so it gets no split-off energy.", "Spins at the valence edge: the band's two branches lie within 1 meV of each other. Near Γ they part by 2αk, with a linear coefficient α of 0.09 eV Å along [1 0 0] and next to nothing across it. The spins keep mostly to one axis, along [0 1 0]. Their component along it makes up 99% of their squared length, with each direction of k weighted by its splitting squared. But the spin–orbit field that splits the branches keeps less to one axis than the spins do, since they follow it more fully along some axes than along others. The field's share, which is the largest α² over the sum of α² along α's three principal axes, is 96%, and counts as the overall share.", "Spins at the conduction edge: the band's two branches lie within 1 meV of each other. Near Γ they part by 2αk, with a linear coefficient α of 0.06 eV Å across [0 0 1] and next to nothing along it. The spins circle round the point at right angles to k, in Rashba's pattern. Their component along any one axis makes up at most 56% of their squared length, with each direction of k weighted by its splitting squared."]}, "run_times": {"this_property": ["r²SCAN single point, 2 runs (8 atoms): 4 s (32 k-points) and 29 s (128 k-points) on 4 vCPUs.", "r²SCAN single point with band energies, 2 runs (8 atoms, 32 k-points): 23 s (bands at 10 k-points) and 54 s (bands at 63 k-points) on 4 vCPUs (Intel Xeon).", "r²SCAN+SOC single point with band energies (8 atoms, 32 k-points, with a search for the band edges): 2.1 min on 16 vCPUs (AMD EPYC).", "Together these used 41 vCPU-minutes."]}}